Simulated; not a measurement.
{"formula": "Ti3TaN2", "space_group": "Cmcm", "property": "plasma frequency and Fermi velocity", "method": {"name": "r²SCAN", "program": "The DFT code and BoltzTraP2 26.3.1", "known_error": "In our tests on 28 metals, its plasma frequencies missed the measured ones by 13% in the median and were mostly too high, most of all in the magnets Fe and FeSn, at 1.7 and 2.6 times the measured."}, "notes": ["BoltzTraP2 interpolated the bands from 4191 irreducible k-points. The sums over the Fermi surface are at 300 K, without spin–orbit coupling. The plasma frequency is Drude's, unscreened. All electrons are taken to have one mean free path λ, which isn't calculated. Correlations that make electrons heavier are left out."], "structure": {"cell": {"a": 6.987, "b": 7.094, "c": 6.086}, "sites": [["Ti", "4c", 0, 0.2078, 0.25], ["Ti", "8e", 0.2976, 0, 0], ["Ta", "4c", 0, 0.795, 0.25], ["N", "4a", 0, 0, 0], ["N", "4c", 0, 0.4983, 0.25]], "relaxed_in": "r²SCAN", "starting_structure": "a calculated one from the Alexandria database"}, "values": {"plasma_frequency_eV": 4.07, "rms_fermi_velocity_1e5_m_per_s": 4.47, "resistivity_times_mean_free_path_1e-16_ohm_m2": 13.5, "lowest_plasma_frequency_eV": 3.07, "highest_plasma_frequency_eV": 5.44, "resistivity_times_mean_free_path_along_best_axis_1e-16_ohm_m2": 7.46, "resistivity_times_mean_free_path_along_worst_axis_1e-16_ohm_m2": 23.9}, "ground_state": {"method": "r²SCAN", "program": "dft", "energy_above_hull_meV_per_atom": 64, "magnetic_order": "none"}, "notes_on_the_results": {"notes": ["The plasma frequency is 5.44 eV along c, 3.25 along b and 3.07 along a, with a root mean square of 4.07.", "The resistivity times λ is 7.46 × 10⁻¹⁶ Ω m² along c, 21.6 along b and 23.9 along a, with a harmonic mean of 13.5."]}, "run_times": {"this_property": ["r²SCAN single point with band energies, 11 runs (12 atoms, 288 k-points): from 8 s (bands at 93 k-points) to 28 s (bands at 1,464 k-points) on 16 vCPUs (AMD EPYC), summing to 3.1 min.", "BoltzTraP2, band interpolation and Boltzmann transport, 4 runs (12 atoms, 8 bands): from 5 s (93 irreducible k-points) to 16 s (1,464 irreducible k-points) on 4 vCPUs (AMD EPYC), summing to 32 s.", "BoltzTraP2, band interpolation and Boltzmann transport (12 atoms, 8 bands, 4,191 irreducible k-points): 58 s on 32 vCPUs (Intel Xeon).", "Together these used 82 vCPU-minutes."]}}